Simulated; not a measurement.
{"formula": "CdGeAs2", "space_group": "I-42d", "property": "point defect", "of": {"defect": "interstitial H"}, "method": {"name": "r²SCAN+rVV10 supercell at one k-point, searched from several starting structures in PBEsol, corrected for its size, and set against HSE06's band edges", "program": "VASP 6.6.1, with our DFT code for the band edges and the permittivity, and pydefect 0.10.1 for the correction", "known_error": "Hydrogen's levels were 0.07 eV from measured ones on average in eight semiconductors; formation energies were 0.5 eV off for Schottky and Frenkel pairs, nearly all in halides, and a like calculation of neutral oxygen vacancies was 0.8 eV off."}, "notes": ["H₂ is taken as no richer than at 1000 K and 1 bar, and all else is at 0 K."], "caution": "Some of these results are doubtful; see the notes after them.", "structure": {"cell": {"a": 5.957, "c": 11.236}, "sites": [["Cd", "4a", 0, 0, 0], ["Ge", "4b", 0, 0, 0.5], ["As", "8d", 0.2784, 0.25, 0.125]], "relaxed_in": "r²SCAN+rVV10", "starting_structure": "a calculated one from the Materials Project"}, "values": {"host_band_gap_eV": 0.52, "stable_charges": [1, 0], "transition_levels": [{"charges": "+1/0", "above_valence_band_eV": 0.52, "below_conduction_band_eV": 0.0, "kind": "shallow donor"}], "formation_energy_with_fermi_level_at_valence_band_top_eV": {"+1": 1.12, "0": 1.64, "-1": 2.52}, "formation_energy_with_fermi_level_in_mid_gap_eV": 1.38, "growth_for_these_energies": {"favours_the_defect": "most", "chemical_potentials_from_elements_at_0_K_eV": {"H": -0.71}, "in_equilibrium_with": ["H₂ gas at 1000 K and 1 bar"]}}, "ground_state": {"method": "r²SCAN+rVV10", "program": "our DFT code", "energy_above_hull_meV_per_atom": 0, "magnetic_order": "none"}, "notes_on_the_results": {"notes": ["Charges from +1 to −1 were calculated, in a supercell of 48 atoms whose images lie 11.0 Å apart. There, at one mean-value k-point, away from Γ, VASP relaxed ten defect structures with PBEsol, and then, with r²SCAN+rVV10, the best at each charge that the defect held. A relaxation stops, often at its first step in the second functional, once it is predicted to gain under 4 meV more in the first or 8 meV in the second, and that gain is counted. One that runs out of steps may have up to 50 meV left. The size correction (after Kumagai and Oba) uses a static permittivity of 15.2 to 15.7 by axis, from our DFT code's perturbation theory with r²SCAN. That functional gives this crystal a direct gap of only 0.18 eV, so the permittivity is a rough one, from a coarse k-mesh that avoids the points of high symmetry.", "Aligned by the mean electrostatic potential, HSE06's valence-band top lies 0.15 eV below r²SCAN+rVV10's, and its conduction-band bottom 0.21 eV above r²SCAN+rVV10's, whose gap is 0.16 eV with the supercell's settings. Unless it is said below, a deep level stays put while those edges move, so its depth changes by that edge's shift.", "The level (+1/0) is shallow: no deeper state of its electron was found by a search that began in PBEsol, and a hydrogen-like model with a calculated band mass of 0.055 free-electron masses binds it by under 0.01 eV. No negative state was found to be stable in the gap (though the crossing (+1/−1) lies only 0.18 eV inside the conduction band).", "At a charge of +1, it has 1 As at 1.54 Å.", "At a charge of −1 it or the atoms near it can rearrange, but the best such structure that was found misses being stable by 0.37 eV where it comes nearest: it has 1 Ge at 1.56 Å, and one Ge atom has moved 0.9 Å towards it.", "Only its likeliest places were calculated, so a lower one may have been missed. With so narrow a gap in r²SCAN the bands are far from parabolic, so the band mass is rough, and so is a shallow level's depth. Only the nearest neighbours are listed, so longer bonds may be left out.", "The remaining notes are on the crystal's structure and ground state.", "In r²SCAN+rVV10, a gap as narrow as this crystal's is often half the real one, or less."]}, "run_times": {"this_property": ["Our DFT code, r²SCAN single point, 2 runs (8 atoms): 5 s (75 k-points) and 8 s (200 k-points) on 4 vCPUs (AMD EPYC).", "Our DFT code, r²SCAN single point with band energies, 4 runs (8 atoms): from 6 s (147 k-points, bands at 3 k-points) to 13 s (5×5×5 k-mesh, bands at 4 k-points) on 4 vCPUs (AMD EPYC), summing to 39 s.", "Our DFT code, HSE06 single point (8 atoms, 75 k-points): 23 s on 16 vCPUs (AMD EPYC).", "Our DFT code, HSE06 single point with band energies (8 atoms, 75 k-points, bands at 3 k-points): 57 s on 16 vCPUs (AMD EPYC).", "Our DFT code, r²SCAN DFPT permittivity and Born charges with their ground state (8 atoms, 75 k-points): 13 min on 4 vCPUs (AMD EPYC).", "Our DFT code, r²SCAN DFPT Γ-point phonons with their ground state (8 atoms, 75 k-points): 9.9 min on 16 vCPUs (AMD EPYC).", "pydefect, finite-size charge corrections, 10 runs: 2 to 3 s each on 4 vCPUs (AMD EPYC), summing to 23 s.", "Its runs, timed or not, include those on the perfect crystal, and any on an element, but not those behind its hull of competing phases."]}}